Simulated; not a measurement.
{"formula": "Y8Pd2Cu", "space_group": "C2/m", "property": "magnetic ground state among collinear orders", "method": {"name": "r²SCAN", "program": "dft", "known_error": "On metals with no moment on V to Ni or in an f shell in our tests, it told rightly whether a magnet has a net moment or is an antiferromagnet in 4 of 7, gave moments to 7 of 18 that have no magnetic order, and made weak magnets' moments several times too large. Its competing phases and elements may have used any of our builds. Put on one zero, their energies agreed within 0.13 meV per atom in nine of ten, but about one magnetic run in fifty ended in another state."}, "notes": ["The moments are spins alone, and a site's is that within a sphere whose radius is about 0.4 of its atom's shortest bond.", "A label such as Y1 counts that element's sites, in the structure's order."], "caution": "Some of these results are doubtful; see the notes after them.", "values": {"magnetic_order": "ferromagnetic", "kind_of_order_is_decided_in_this_method": true, "net_moment_μB_per_formula_unit": 0.47, "magnetisation_T": 0.019, "site_moments_μB": {"Y1": 0.1, "Y4": 0.05}, "spin_polarisation_at_fermi_level_percent": -7, "list_of_orders": [{"order": "parallel spins", "energy_meV_per_magnetic_atom": 0}, {"order": "no moments", "energy_meV_per_magnetic_atom": 8.1}]}, "structure": {"cell": {"a": 17.542, "b": 5.109, "c": 6.771, "beta": 105.63}, "sites": [["Y", "4i", 0.0905, 0, 0.4505], ["Y", "4i", 0.1673, 0, 0.9778], ["Y", "4i", 0.2975, 0, 0.6756], ["Y", "4i", 0.4656, 0, 0.2125], ["Pd", "4i", 0.3125, 0, 0.274], ["Cu", "2a", 0, 0, 0]], "relaxed_in": "r²SCAN", "starting_structure": "a calculated one from the Alexandria database"}, "ground_state": {"method": "r²SCAN", "program": "dft", "energy_above_hull_meV_per_atom": 60}, "notes_on_the_results": {"notes": ["By their coarse meshes of k-points, the list's energies can be several meV off.", "The polarisation is averaged over about 0.1 eV, and is negative since it favours the minority spin.", "DFT often gives a metal weak moments that the real one lacks, so this one's may not be real.", "This is the lowest state found from 11 collinear starts. The list's distances and energies, per magnetic atom, are from rougher runs with fewer k-points, on the structure relaxed from parallel spins. With the full k-points, and relaxed only where that promised a gain, the best other state lies 9.3 meV per magnetic atom higher. The atoms that count as magnetic here are 1/4 of the Y."]}}